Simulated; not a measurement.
{"series": "Binding of CH₂N₅⁻, to give Bi(III) with n × 5-aminotetrazolate, at a net charge of +3 − n", "what_changes": "the number of ligands, n", "about": "These values are gathered from the members' own records, and the series may have further members that aren't given here. A pair of members is compared in the methods that have both. The methods disagree on it if two put it in opposite orders, each by more than any stated margin, and it's otherwise too close to tell if one is within that margin. Signs are counted likewise. A percentage is null where the mean size is within the margin. Agreement between methods doesn't show that they're right.", "quantities": [{"quantity": "log₁₀ K of binding, with 12 outer waters", "methods_and_checks": ["Single points in def2-TZVPD and SMD water, with any CCSD(T) in a local approximation (DLPNO) and near its basis limit, on B3LYP-D4's structures and vibrations of the lowest forms that a learned potential proposed, at 25 °C. Any CCSD(T) has ωB97M-V's outer waters. All methods share their arrangements, which scatter by about 6 kJ/mol a solute, so small differences between members may be chance. Against 553 binding constants that were measured, or follow from measured constants, ωB97M-V's values with 12 outer waters were 2.5 powers of ten off on average (50% of their mean size), with a mean error of +1.8. The other methods' average misses were: PBE0-D3(BJ) 3.3, r²SCAN-D4 2.9, CCSD(T) 2.5 (on 131). Between like-charged cases that differ only in the ion or the ligand, the 2741 changes were off by 67% of their measured mean size, and 92% of the 1754 of a power of ten or more had the right sign. Within one oxidation state, the 2708 changes were off by 67% of their measured mean size, and 92% of the 1736 of a power of ten or more had the right sign. The check of ωB97M-V, whose marks were 2 powers of ten, 50% and 85%, was missed."], "members": [{"member": "n = 1", "note": "[Bi(H₂O)₈]³⁺ + CH₂N₅⁻ ⇌ [Bi(CH₃N₅)(OH)(H₂O)₄]²⁺ + 3 H₂O.", "ωB97M-V": 4.3, "PBE0-D3(BJ)": 4.6, "r²SCAN-D4": 3.4}, {"member": "n = 2", "note": "[Bi(CH₃N₅)(OH)(H₂O)₄]²⁺ + CH₂N₅⁻ ⇌ [Bi(CH₃N₅)₂(OH)₂(H₂O)₂]⁺ + H₂O.", "ωB97M-V": 2.0, "PBE0-D3(BJ)": 3.9, "r²SCAN-D4": 2.7}], "agreement": {"margin": 0.5, "all methods": {"on_each_member's_sign": {"agree": 2, "disagree": 0}, "on_each_pair's_order": {"agree": 1, "disagree": 0}}, "PBE0-D3(BJ) against ωB97M-V": {"on_each_member's_sign": {"agree": 2, "disagree": 0}, "on_each_pair's_order": {"agree": 1, "disagree": 0}, "mean_difference": 1.1, "mean_absolute_difference_as_percent_of_the_mean_size": 34.9, "mean_absolute_difference_in_changes_between_members_as_percent_of_their_mean_size": 69.6}, "r²SCAN-D4 against ωB97M-V": {"on_each_member's_sign": {"agree": 2, "disagree": 0}, "on_each_pair's_order": {"agree": 1, "disagree": 0}, "mean_difference": -0.1, "mean_absolute_difference_as_percent_of_the_mean_size": 25.4, "mean_absolute_difference_in_changes_between_members_as_percent_of_their_mean_size": 69.6}}}, {"quantity": "log₁₀ K of binding, with no outer waters", "methods_and_checks": ["Single points in def2-TZVPD and SMD water, with any CCSD(T) in a local approximation (DLPNO) and near its basis limit, on B3LYP-D4's structures and vibrations of the lowest forms that a learned potential proposed, at 25 °C. Each species' form was chosen by ωB97M-V, allowing for outer waters, and so needn't be its lowest without them, or in another method. Against 553 binding constants that were measured, or follow from measured constants, ωB97M-V's values with no outer waters were 9.3 powers of ten off on average (185% of their mean size), with a mean error of +9.3. The other methods' average misses were: PBE0-D3(BJ) 10.0, r²SCAN-D4 10.1, LC-ωPBE-D3(BJ) 10.4, CCSD(T) 9.1 (on 188). Between like-charged cases that differ only in the ion or the ligand, the 2741 changes were off by 121% of their measured mean size, and 93% of the 1754 of a power of ten or more had the right sign. Within one oxidation state, the 2708 changes were off by 120% of their measured mean size, and 93% of the 1736 of a power of ten or more had the right sign. The check of ωB97M-V, whose marks were 2 powers of ten, 50% and 85%, was missed."], "members": [{"member": "n = 1", "note": "[Bi(H₂O)₈]³⁺ + CH₂N₅⁻ ⇌ [Bi(CH₃N₅)(OH)(H₂O)₅]²⁺ + 2 H₂O.", "ωB97M-V": 9.7, "PBE0-D3(BJ)": 11.6, "r²SCAN-D4": 10.3, "LC-ωPBE-D3(BJ)": 12.3, "CCSD(T)": 10.4}, {"member": "n = 2", "note": "[Bi(CH₃N₅)(OH)(H₂O)₅]²⁺ + CH₂N₅⁻ ⇌ [Bi(CH₃N₅)₂(OH)₂(H₂O)]⁺ + 3 H₂O.", "ωB97M-V": 8.3, "PBE0-D3(BJ)": 10.5, "r²SCAN-D4": 9.1, "LC-ωPBE-D3(BJ)": 11.3}], "agreement": {"margin": 0.5, "all methods": {"on_each_member's_sign": {"agree": 2, "disagree": 0}, "on_each_pair's_order": {"agree": 1, "disagree": 0}}, "PBE0-D3(BJ) against ωB97M-V": {"on_each_member's_sign": {"agree": 2, "disagree": 0}, "on_each_pair's_order": {"agree": 1, "disagree": 0}, "mean_difference": 2.05, "mean_absolute_difference_as_percent_of_the_mean_size": 22.8, "mean_absolute_difference_in_changes_between_members_as_percent_of_their_mean_size": 21.4}, "r²SCAN-D4 against ωB97M-V": {"on_each_member's_sign": {"agree": 2, "disagree": 0}, "on_each_pair's_order": {"agree": 1, "disagree": 0}, "mean_difference": 0.7, "mean_absolute_difference_as_percent_of_the_mean_size": 7.8, "mean_absolute_difference_in_changes_between_members_as_percent_of_their_mean_size": 14.3}, "LC-ωPBE-D3(BJ) against ωB97M-V": {"on_each_member's_sign": {"agree": 2, "disagree": 0}, "on_each_pair's_order": {"agree": 1, "disagree": 0}, "mean_difference": 2.8, "mean_absolute_difference_as_percent_of_the_mean_size": 31.1, "mean_absolute_difference_in_changes_between_members_as_percent_of_their_mean_size": 28.6}}}, {"quantity": "the product's shortest bond from the centre to that ligand, in Å", "methods_and_checks": ["B3LYP-D4 in C-PCM water, with no outer waters. Each species' form was chosen by ωB97M-V, allowing for outer waters, and so needn't be its lowest without them, or in another method."], "members": [{"member": "n = 1", "note": "In [Bi(CH₃N₅)(OH)(H₂O)₅]²⁺.", "B3LYP-D4": 2.477}, {"member": "n = 2", "note": "In [Bi(CH₃N₅)₂(OH)₂(H₂O)]⁺.", "B3LYP-D4": 2.515}]}]}